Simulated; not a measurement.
{"formula": "CaAu3Ge", "space_group": "I4mm", "property": "relaxed structure and formation energy", "method": {"name": "r²SCAN", "program": "dft", "known_error": "On alloys and other crystals with few anions or none in our tests, it missed measured formation enthalpies by 0.05 eV per atom and volumes by 1.5% on average. Its competing phases and elements may have used any of our builds. Put on one zero, their energies agreed within 0.13 meV per atom in nine of ten, but about one magnetic run in fifty ended in another state."}, "notes": ["A learned potential took the relaxation's first steps, and DFT finished it. No distortion of lower symmetry was looked for, except any that an order of spins or orbitals brings, so the crystal may be unstable against one.", "The values with spin–orbit coupling rest on a further run, with no atom moved. All the others leave it out.", "The hull is built from a list of measured and predicted phases of these elements, in the same method. Most of those were relaxed by a learned potential and then loosely by DFT, which in a few left the potential's cell as it was.", "In our tests the cohesive energies of 22 transition metals missed by 0.4 eV per atom on average, and a compound carries its elements' errors in proportion.", "The states at the Fermi level are averaged over about 0.1 eV.", "A label such as Au1 counts that element's sites, in the structure's order.", "The formation energy is relative to fcc Ca, fcc Au and diamond Ge."], "values": {"formation_energy_eV_per_atom": -0.47, "energy_above_hull_meV_per_atom": 50, "cohesive_energy_eV_per_atom": 3.72, "band_gap_eV": 0.0, "states_at_fermi_level_per_eV_per_atom": 0.36, "unenhanced_sommerfeld_coefficient_mJ_per_K2_per_mol_of_atoms": 0.86, "density_g_per_cm3": 11.04, "volume_Å3_per_atom": 21.16, "magnetic_order": "none", "formation_energy_with_spin_orbit_eV_per_atom": -0.479, "band_gap_with_spin_orbit_eV": 0.0, "states_at_fermi_level_with_spin_orbit_per_eV_per_atom": 0.36, "dimensions_of_bonding": 3, "is_polar": true, "nearest_neighbours_Å": {"Au–Ge": 2.43, "Ca–Au": 3.32}, "neighbours": {"Ca": "12 Au (4 at 3.32, 4 at 3.41 and 4 at 3.53 Å) and 4 Ge at 3.45 Å [1 more Ge at 3.91 Å]", "Au1": "1 Ge at 2.43 Å, 4 Au at 2.80 Å and 4 Ca at 3.32 Å", "Au2": "2 Ge at 2.53 Å (124° apart), 6 Au (2 at 2.80 and 4 at 3.16 Å) and 4 Ca (2 at 3.41 and 2 at 3.53 Å)", "Ge": "5 Au (1 at 2.43 and 4 at 2.53 Å) and 4 Ca at 3.45 Å [1 more Ca at 3.91 Å]"}, "lowest_mixture_of_other_formulas": [{"formula": "Ca3Au9Ge2", "space_group": "Pnnm", "share_of_atoms": 0.933, "formation_energy_eV_per_atom": -0.557, "structure_is_from": "the Materials Project"}, {"formula": "Ge", "share_of_atoms": 0.067}], "energy_above_that_mixture_meV_per_atom": 50}, "structure": {"cell": {"a": 4.465, "c": 10.615}, "sites": [["Ca", "2a", 0, 0, 0], ["Au", "2a", 0, 0, 0.4029], ["Au", "4b", 0, 0.5, 0.2429], ["Ge", "2a", 0, 0, 0.6316]], "relaxed_in": "r²SCAN", "before_relaxation": {"source": "a guess, made by putting other elements into another crystal's structure, and relaxing or resizing it with learned potentials", "space_group": "I4mm", "cell": {"a": 4.653, "c": 9.873}, "sites": [["Ca", "2a", 0, 0, 0], ["Au", "2a", 0, 0, 0.4026], ["Au", "4b", 0, 0.5, 0.2413], ["Ge", "2a", 0, 0, 0.6467]]}}, "notes_on_the_results": {"notes": ["Another structure of this formula, one built by analogy with a form of SrAu₃Ge, in space group P4/nmm, lies 23 meV per atom below the crystal. That structure has a formation energy of −0.492 eV per atom and 21.1 Å³ per atom, and is listed with 10 atoms in its primitive cell. On its own mesh of k-points, that structure's gap is zero in r²SCAN.", "No lower state came from starting with parallel spins."]}, "run_times": {"relaxation_and_ground_state": ["The learned potential PET-MAD, first guess at the structure, which DFT may not use (5 atoms): 13 s on 4 vCPUs (Intel Xeon).", "r²SCAN single point, 5 runs (5 atoms): from 10 s (75 k-points, spin-polarised) to 24 s (864 k-points) on 4 vCPUs, summing to 76 s.", "r²SCAN relaxation, 2 runs (5 atoms): 31 s (400 k-points, 6 steps) and 44 s (864 k-points, 5 steps) on 4 vCPUs (Intel Xeon).", "r²SCAN single point with band energies (5 atoms, 400 k-points, bands at 199 k-points): 30 s on 4 vCPUs (Intel Xeon).", "r²SCAN single point with density of states (5 atoms, 243 k-points, 1,944-point k-mesh for the density of states): 25 s on 4 vCPUs (Intel Xeon).", "r²SCAN+SOC single point with density of states (5 atoms, 243 k-points, 1,944-point k-mesh for the density of states): 28 s on 16 vCPUs (Intel Xeon).", "Together these used 22 vCPU-minutes."]}}